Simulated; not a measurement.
{"formula": "TiF3", "space_group": "R-3c", "property": "relaxed structure and ground state", "method": {"name": "r²SCAN+rVV10", "program": "dft", "in_general": "The crystal is relaxed with density functional theory in a plane-wave PAW code, using r²SCAN+rVV10, with spin. That is r²SCAN, a meta-GGA functional, with the nonlocal rVV10 term for dispersion forces. DFT starts from a learned potential's guess (PET-MAD or PET-OMat) where that lies near the starting structure, and from the starting structure too where the guess goes far. A few collinear magnetic orders are tried wherever a moment survives, and the relaxation keeps the starting symmetry unless such an order lowers it. All this is at 0 K, for perfectly ordered crystals, without zero-point energy, spin–orbit coupling or a Hubbard U."}, "values": {"volume_Å3_per_atom": 12.98, "density_g_per_cm3": 3.35, "formation_energy_eV_per_atom": -3.67, "cohesive_energy_eV_per_atom": 5.56, "band_gap_eV": 0.33, "least_direct_gap_eV": 0.63, "magnetic_order": "ferromagnetic", "net_spin_moment_μB_per_formula_unit": 1.0, "largest_atomic_spin_moment_μB": 0.72}, "structure": {"cell": {"a": 5.07, "c": 13.992}, "sites": [["Ti", "6b", 0, 0, 0], ["F", "18e", 0.3811, 0, 0.25]], "relaxed_in": "r²SCAN+rVV10", "starting_structure": "a measured one from the Crystallography Open Database", "before_relaxation": {"space_group": "R-3c", "cell": {"a": 5.434, "c": 13.642}, "sites": [["Ti", "6b", 0, 0, 0], ["F", "18e", 0.4397, 0, 0.25]]}}, "measured": ["Measured at an unlisted temperature: a = 5.434 Å and c = 13.642 Å (Hoppe and Becker, Zeitschrift für anorganische und allgemeine Chemie 568, 126, 1989; COD 1540115). The relaxed volume is 10.7% smaller. In the measured cell, the relaxed fractional coordinates put the farthest atom 0.32 Å from its measured place."], "notes_on_the_results": {"notes": ["Relaxed TiF₃: space group R-3c, 8 atoms in the primitive cell, 12.98 Å³ per atom, 3.35 g/cm³", "Neighbours: Ti has 6 F at 1.97 Å [TiF₆ octahedron]. F has 2 Ti at 1.97 Å (144° apart). The shortest Ti–Ti distance is 3.74 Å.", "DFT ends in this structure both from the starting structure and from a learned potential's guess.", "Formation energy: −3.670 eV per atom, from ω-Ti (space group P6/mmm, lower in r²SCAN+rVV10 than its usual form) and F₂ molecules.", "Cohesive energy: 5.56 eV per atom, from free atoms. The elements' own are Ti 4.92, F 0.89. The calculated values leave out spin–orbit coupling, which lowers the cohesive energy of this crystal by 0.01 eV per atom, to 5.55. That estimate has only the changes in the elements' own cohesive energies.", "Magnetism: ferromagnetic, with a net moment of 1.00 μB per formula unit (μ₀M = 0.225 T). The pairs that F bridges at over 140° are Ti–F–Ti at 3.74 Å (144°). The moments within atomic spheres, whose radii are about 0.4 of each atom's shortest bond and so grow with it, are Ti 0.72 μB.", "This is the lowest state found from 19 collinear starts. On one structure close to the final one, rougher runs with fewer k-points give the states these energies in meV per Ti, by the share of Ti–Ti pairs that are opposed: parallel, 0; half at 3.73 Å and none at 3.76 Å, +7.1; all at 3.73 Å and none at 3.76 Å, +14.7; none at 3.73 Å and all at 3.76 Å, +15.9; all at 3.73 Å and all at 3.76 Å, +30. With each relaxed and with the full k-points, the best other state lies 3.7 meV per Ti higher. The list leaves out further states, from +23 up.", "The starting symmetry leaves electrons in a partly filled degenerate level, so strains that split it were tried too, and led to this state.", "Parallel spins gain 75 meV per Ti on leaving the crystal's symmetry, under which the electrons share a degenerate level's orbitals equally. That comes from filling some of those orbitals rather than others, together with the distortion, and mostly from the filling if the atoms hardly move.", "That distortion strains the crystal by up to 1.1% and shifts atoms by up to 0.03 Å, which is averaged out in the structure above. Before that averaging, Ti has 6 F (2 at 1.93, 2 at 1.97 and 2 at 2.00 Å).", "Band gap (r²SCAN+rVV10): 0.33 eV, indirect, from a point near k = (0.05, 0, 1.4) to Γ. Both edges belong to the majority spin. The least direct gap within one spin is 0.63 eV, at a point near k = (0, 0.12, 0.38). Here k is in the reciprocal axes of the conventional cell."]}, "run_times": {"this_calculation": ["r²SCAN+rVV10 single point, 21 runs: from 4 s (8 atoms, 196 k-points, light settings) to 16 s (8 atoms, 5×5×5 k-mesh, spin-polarised, light settings) on 4 vCPUs, summing to 2.8 min.", "r²SCAN+rVV10 single point, 37 runs (spin-polarised): from 4 s (16 atoms, 108 k-points, light settings) to 47 s (32 atoms, 64 k-points, light settings) on 16 vCPUs, summing to 8.2 min.", "r²SCAN+rVV10 relaxation, with its SCF unconverged (8 atoms, 7×7×7 k-mesh, spin-polarised): 27 s on 16 vCPUs (AMD EPYC).", "r²SCAN+rVV10 relaxation (8 atoms, 7×7×7 k-mesh, spin-polarised, 20 steps): 6.8 min on 16 vCPUs (AMD EPYC).", "r²SCAN+rVV10 single point, 7 runs (spin-polarised): from 17 s (8 atoms, 6×6×6 k-mesh, light settings) to 1.7 min (8 atoms, 196 k-points, light settings) on 4 vCPUs, summing to 4.0 min.", "r²SCAN+rVV10 relaxation, 21 runs (spin-polarised): from 5 s (16 atoms, 90 k-points, 2 steps) to 95 s (32 atoms, 54 k-points, 11 steps) on 16 vCPUs, summing to 8.2 min.", "r²SCAN+rVV10 single point with band energies, 3 runs (8 atoms, 384 k-points, spin-polarised): from 6 s (bands at 17 k-points) to 13 s (bands at 297 k-points) on 16 vCPUs (AMD EPYC), summing to 26 s.", "Together these used 6.9 vCPU-hours."]}}